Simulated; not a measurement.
{"formula": "C16H12N6S4Zn", "space_group": "P-1", "property": "relaxed structure and formation energy", "method": {"name": "r²SCAN+rVV10", "program": "dft", "known_error": "On molecular and organic crystals with hydrogen in our tests, none with a Hubbard U, it put 14 formation energies 0.1 eV per atom below their measured enthalpies, and made volumes 5% too small, on average. Its competing phases and elements may have used any of our builds. Put on one zero, their energies agreed within 0.13 meV per atom in nine of ten, but about one magnetic run in fifty ended in another state."}, "notes": ["The hull is built from a list of measured and predicted phases of these elements, in the same method. Most of those were relaxed by a learned potential and then loosely by DFT, which in a few left the potential's cell as it was.", "The formation energy leaves out zero-point energy, which matters with so much hydrogen, and in our tests those of compounds rich in N–H bonds lay 0.06 to 0.19 eV per atom below their measured enthalpies.", "The cohesive energy is relative to free atoms, and not to free molecules.", "An organic compound can lie far above the hull and still keep, since its bonds change only over high barriers.", "The groups are judged by their atoms' distances, and leave out bonds to metals.", "A label such as C1 counts that element's sites, in the structure's order.", "The formation energy is relative to hcp Zn, graphite, N₂ molecules, H₂ molecules and orthorhombic S₈.", "Our list of phases has no other structure of this formula, so none was compared.", "In a crystal of molecules, the gap in r²SCAN+rVV10 was typically 35 to 45% narrower than by G₀W₀ in our tests."], "values": {"formation_energy_eV_per_atom": -0.032, "energy_above_hull_meV_per_atom": 187, "cohesive_energy_eV_per_atom": 5.01, "band_gap_eV": 3.45, "gap_is_direct": false, "least_direct_gap_eV": 3.47, "density_g_per_cm3": 1.7, "volume_Å3_per_atom": 12.07, "magnetic_order": "none", "covalent_groups_of_non_metals_per_formula_unit": {"C7H6N2S": 2, "CNS": 2}, "dimensions_of_bonding": 0, "is_polar": false, "nearest_neighbours_Å": {"N–H": 1.01, "C–H": 1.08, "C–N": 1.18, "C–C": 1.39, "C–S": 1.6, "Zn–N": 1.93}, "neighbours": {"Zn": "4 N at 1.93 to 2.02 Å [ZnN₄ tetrahedron, angles 106 to 114°]", "C1, C3, C7, C9, C10, C12, C14 and C15": "1 H at 1.08 to 1.09 Å and 2 C at 1.39 to 1.40 Å (C–C–C 118 to 121°)", "C2 and C4": "1 N at 1.39 Å and 2 C at 1.39 to 1.41 Å", "C5 and C11": "2 C at 1.39 to 1.41 Å (122° apart) and 1 S at 1.74 Å", "C6 and C8": "2 N at 1.32 to 1.34 Å (125° apart) and 1 S at 1.74 Å", "C13 and C16": "1 N at 1.18 Å and 1 S at 1.60 to 1.61 Å (N–C–S 178 to 179°)", "N1 and N2": "2 C at 1.32 to 1.39 Å (111° apart) and 1 Zn at 2.00 to 2.02 Å", "N3 and N5": "2 H at 1.01 to 1.02 Å (118 to 122° apart) and 1 C at 1.33 to 1.34 Å", "N4 and N6": "1 C at 1.18 Å and 1 Zn at 1.93 to 1.94 Å (C–N–Zn 159 to 165°)", "H1 and H10": "1 N at 1.01 Å, facing 1 N at 2.02 to 2.06 Å (N–H···N 148 to 151°)", "H2, H3, H4, H6, H7, H9, H11 and H12": "1 C at 1.08 to 1.09 Å", "H5 and H8": "1 N at 1.01 to 1.02 Å, facing 1 S at 2.39 to 2.49 Å (N–H···S 161 to 164°)", "S1 and S2": "2 C at 1.74 Å (89 to 90° apart)", "S3 and S4": "1 C at 1.60 to 1.61 Å"}, "lowest_mixture_of_other_formulas": [{"formula": "C", "share_of_atoms": 0.359}, {"formula": "C3H6N6", "space_group": "P2_1/c", "share_of_atoms": 0.256, "formation_energy_eV_per_atom": -0.23}, {"formula": "(NH4)2S5", "space_group": "P2_1/c", "share_of_atoms": 0.192, "formation_energy_eV_per_atom": -0.3, "structure_is_from": "the Materials Project"}, {"formula": "(NH4)2S", "space_group": "Fm-3m", "share_of_atoms": 0.141, "formation_energy_eV_per_atom": -0.377, "structure_is_from": "OQMD"}, {"formula": "ZnS", "space_group": "F-43m", "share_of_atoms": 0.051, "formation_energy_eV_per_atom": -0.973, "structure_is_from": "the Materials Project"}], "energy_above_that_mixture_meV_per_atom": 187}, "structure": {"cell": {"a": 8.296, "b": 9.254, "c": 13.162, "alpha": 99.26, "beta": 107.78, "gamma": 94.11}, "sites": [["Zn", "2i", 0.1774, 0.2168, 0.2568], ["C", "2i", -0.001, 0.1424, 0.8176], ["C", "2i", 0.0445, 0.6889, 0.6098], ["C", "2i", 0.0771, 0.2871, 0.8391], ["C", "2i", 0.0786, 0.0447, 0.8806], ["C", "2i", 0.0932, 0.697, 0.5175], ["C", "2i", 0.1246, 0.8354, 0.9435], ["C", "2i", 0.1365, 0.6146, 0.6877], ["C", "2i", 0.1543, 0.1786, 0.4724], ["C", "2i", 0.2317, 0.6326, 0.5013], ["C", "2i", 0.2317, 0.3353, 0.9223], ["C", "2i", 0.2344, 0.0948, 0.9645], ["C", "2i", 0.275, 0.5499, 0.672], ["C", "2i", 0.2957, 0.5202, 0.2148], ["C", "2i", 0.312, 0.2392, 0.9867], ["C", "2i", 0.3223, 0.5584, 0.5799], ["C", "2i", 0.5042, 0.0709, 0.2838], ["N", "2i", 0.0194, 0.8965, 0.8698], ["N", "2i", 0.0947, 0.2386, 0.3857], ["N", "2i", 0.1017, 0.6948, 0.9542], ["N", "2i", 0.2274, 0.4082, 0.223], ["N", "2i", 0.2899, 0.106, 0.4913], ["N", "2i", 0.3785, 0.1172, 0.292], ["H", "2i", -0.0161, 0.6378, 0.915], ["H", "2i", 0.0161, 0.3636, 0.7899], ["H", "2i", 0.1225, 0.8936, 0.2461], ["H", "2i", 0.1008, 0.6076, 0.7595], ["H", "2i", 0.1724, 0.6679, 0.0249], ["H", "2i", 0.2676, 0.6395, 0.4294], ["H", "2i", 0.2909, 0.4483, 0.9369], ["H", "2i", 0.3286, 0.0667, 0.5614], ["H", "2i", 0.3461, 0.4898, 0.7315], ["H", "2i", 0.3558, 0.0982, 0.4377], ["H", "2i", 0.4319, 0.2756, 0.0519], ["H", "2i", 0.431, 0.5065, 0.5698], ["S", "2i", 0.0413, 0.2018, 0.5645], ["S", "2i", 0.3068, 0.9506, 0.0284], ["S", "2i", 0.3289, 0.9969, 0.7283], ["S", "2i", 0.3884, 0.6736, 0.2048]], "relaxed_in": "r²SCAN+rVV10", "before_relaxation": {"source": "a measured one from the Crystallography Open Database", "space_group": "P-1", "cell": {"a": 8.438, "b": 9.49, "c": 13.304, "alpha": 97.74, "beta": 107.3, "gamma": 94.23}, "sites": [["Zn", "2i", 0.1667, 0.2204, 0.255], ["C", "2i", 0.0032, 0.1285, 0.8171], ["C", "2i", 0.0455, 0.6922, 0.6063], ["C", "2i", 0.077, 0.2695, 0.8383], ["C", "2i", 0.082, 0.0329, 0.8793], ["C", "2i", 0.0858, 0.7027, 0.5137], ["C", "2i", 0.1289, 0.8274, 0.9419], ["C", "2i", 0.1394, 0.6195, 0.6816], ["C", "2i", 0.1569, 0.1808, 0.4716], ["C", "2i", 0.2221, 0.6415, 0.4953], ["C", "2i", 0.225, 0.3142, 0.9199], ["C", "2i", 0.231, 0.0799, 0.9619], ["C", "2i", 0.2738, 0.5585, 0.6631], ["C", "2i", 0.2883, 0.5149, 0.2139], ["C", "2i", 0.3037, 0.221, 0.9829], ["C", "2i", 0.3139, 0.5707, 0.5707], ["C", "2i", 0.4879, 0.0746, 0.2797], ["N", "2i", 0.0263, 0.8868, 0.8686], ["N", "2i", 0.0933, 0.2389, 0.3862], ["N", "2i", 0.1088, 0.6899, 0.9531], ["N", "2i", 0.2188, 0.4104, 0.2222], ["N", "2i", 0.2908, 0.1112, 0.4883], ["N", "2i", 0.3661, 0.1219, 0.2824], ["H", "2i", 0.024, 0.6334, 0.9106], ["H", "2i", 0.026, 0.3349, 0.7968], ["H", "2i", 0.0969, 0.901, 0.2375], ["H", "2i", 0.1128, 0.6118, 0.7438], ["H", "2i", 0.1807, 0.6578, 0.0027], ["H", "2i", 0.2495, 0.6489, 0.4333], ["H", "2i", 0.2721, 0.4091, 0.9322], ["H", "2i", 0.3259, 0.0757, 0.546], ["H", "2i", 0.3379, 0.5088, 0.7131], ["H", "2i", 0.3425, 0.1016, 0.4414], ["H", "2i", 0.4029, 0.2515, 0.0381], ["H", "2i", 0.4055, 0.5296, 0.5599], ["S", "2i", 0.0533, 0.2008, 0.5663], ["S", "2i", 0.3023, 0.9387, 0.0266], ["S", "2i", 0.3466, 0.9943, 0.726], ["S", "2i", 0.384, 0.6623, 0.2032]]}}, "measured": ["Measured at an unlisted temperature: a = 8.438 Å, b = 9.490 Å, c = 13.304 Å, α = 97.74°, β = 107.30° and γ = 94.23° (Suh et al., Acta Crystallographica E, 2009; COD 2223208). The relaxed volume is 5.9% smaller. In the measured cell, the relaxed fractional coordinates put every atom but H within 0.20 Å of its measured place, and every H within 0.39 Å. A measured place of H is often rough, above all where it was found with X-rays, which hardly see H and put it too near the atom that it is bonded to. One C atom's nearest N in the measured crystal lies at 1.15 Å, and in the relaxed one those two lie 1.18 Å apart. Either the calculation or the measurement may be at fault, since published coordinates are often much less sure than the cell."], "notes_on_the_results": {"notes": ["DFT reaches this structure both by itself and after a learned potential has taken the relaxation's first steps. No distortion of lower symmetry was looked for, except any that an order of spins or orbitals brings, so the crystal may be unstable against one.", "Its volume ends 6% smaller than in the measured structure from which it began. The calculation leaves out thermal and zero-point expansion.", "The strongest bonds, judged by their lengths, form separate ZnC₁₆N₆H₁₂S₄ groups, and the shortest contact between those is H–S at 2.39 Å. Between atoms other than H it is C–S at 3.22 Å.", "No moments survive from a start with parallel spins.", "The band gap is indirect, from the zone-boundary point k = (0, 0, 0.5) to a point near k = (−0.47, 0.21, 0.32). The least direct gap lies at the zone-boundary point k = (0.5, 0, −0.5). Here k is in the reciprocal axes of the conventional cell."]}, "run_times": {"relaxation_and_ground_state": ["The learned potential PET-MAD, first guess at the structure, which DFT may not use (78 atoms): 56 s on 4 vCPUs (Intel Xeon).", "r²SCAN+rVV10 single point, 2 runs (78 atoms, 12 k-points, spin-polarised): 28 to 51 s each on 16 vCPUs (Intel Xeon).", "r²SCAN+rVV10 relaxation, 4 runs (78 atoms): from 17 s (12 k-points, 2 steps) to 79 s (12 k-points, 13 steps) on 16 vCPUs (Intel Xeon), summing to 2.8 min.", "r²SCAN+rVV10 single point with band energies, 3 runs (78 atoms, 12 k-points): from 49 s (bands at 30 k-points) to 85 s (bands at 59 k-points) on 16 vCPUs (Intel Xeon), summing to 3.2 min.", "Together these used 2.0 vCPU-hours."]}}